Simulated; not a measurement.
{"formula": "Ta4W3Cr", "space_group": "P4/mmm", "property": "magnetic ground state among collinear orders", "method": {"name": "r²SCAN", "program": "dft", "known_error": "On metals of V to Ni other than oxides and halides in our tests, it told rightly whether a magnet has a net moment or is an antiferromagnet in 82 of 96, made strong magnets' net moments 14% too large on average, and gave moments to 13 of 22 that have no magnetic order. Its competing phases and elements may have used any of our builds. Put on one zero, their energies agreed within 0.13 meV per atom in nine of ten, but about one magnetic run in fifty ended in another state."}, "notes": ["The moments are spins alone, and a site's is that within a sphere whose radius is about 0.4 of its atom's shortest bond.", "A label such as Ta2 counts that element's sites, in the structure's order.", "The values with spin–orbit coupling rest on a further run, with no atom moved and the spins started along c. All the others leave it out.", "Moments that are too large can reverse the polarisation's sign, as they do in iron.", "r²SCAN puts the magnetic metals Cr, Fe and Co too low in energy beside many of their compounds, so one that has been made can seem unstable, most of all where that element is among its competing phases.", "In our tests r²SCAN made most magnetic metals' net moments too large, a few by over half. A weak moment can be several times too large, and even a large one may not be real."], "caution": "Some of these results are doubtful; see the notes after them.", "values": {"magnetic_order": "ferromagnetic", "kind_of_order_is_decided_in_this_method": true, "net_moment_μB_per_formula_unit": 0.71, "magnetisation_T": 0.063, "site_moments_μB": {"Ta2": -0.13, "Cr": 1.02}, "spin_polarisation_at_fermi_level_percent": -23, "with_spin_orbit": {"sizes_of_spin_moments_μB": {"Cr": 1.06}, "net_spin_moment_μB_per_formula_unit": 0.71}, "without_it_on_the_same_k_points": {"sizes_of_spin_moments_μB": {"Cr": 1.01}, "net_spin_moment_μB_per_formula_unit": 0.64}, "list_of_orders": [{"order": "parallel spins", "energy_meV_per_magnetic_atom": 0}, {"order": "spins opposed in none of the Cr–Cr pairs at 3.20 Å, none at 4.52 Å and all at 12.79 Å", "energy_meV_per_magnetic_atom": 5.0}, {"order": "spins opposed in 1/4 of the Cr–Cr pairs at 3.20 Å, half at 4.52 Å and none at 12.79 Å", "energy_meV_per_magnetic_atom": 13.0}, {"order": "spins opposed in half of the Cr–Cr pairs at 3.20 Å, all at 4.52 Å and all at 12.79 Å", "energy_meV_per_magnetic_atom": 15.8}, {"order": "spins opposed in all of the Cr–Cr pairs at 3.20 Å, none at 4.52 Å and none at 12.79 Å (0.2 μB on Cr)", "energy_meV_per_magnetic_atom": 37}]}, "structure": {"cell": {"a": 3.199, "c": 12.789}, "sites": [["Ta", "2g", 0, 0, 0.1273], ["Ta", "2g", 0, 0, 0.381], ["W", "1c", 0.5, 0.5, 0], ["W", "2h", 0.5, 0.5, 0.2544], ["Cr", "1d", 0.5, 0.5, 0.5]], "relaxed_in": "r²SCAN", "starting_structure": "a calculated one from the Alexandria database"}, "ground_state": {"method": "r²SCAN", "program": "dft", "energy_above_hull_meV_per_atom": 46}, "notes_on_the_results": {"notes": ["By their coarse meshes of k-points, the list's energies can be several meV off.", "The polarisation is averaged over about 0.1 eV, and is negative since it favours the minority spin.", "This is the lowest state found from 13 collinear starts. The list's distances and energies, per Cr, are from rougher runs with fewer k-points, on the structure relaxed from parallel spins. With the full k-points, and relaxed only where that promised a gain, the best other state lies 7.8 meV per Cr higher. The list leaves out further states, from +16.1 up."]}}